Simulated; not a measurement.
{"formula": "Rb5AuOBr2", "space_group": "Cmcm", "property": "relaxed structure and formation energy", "method": {"name": "r²SCAN+rVV10", "program": "our DFT code"}, "notes": ["A learned potential took the relaxation's first steps, and DFT finished it. No distortion of lower symmetry was looked for, except any that an order of spins or orbitals brings, so the crystal may be unstable against one.", "The values with spin–orbit coupling rest on a further run, with no atom moved. All the others leave it out. In our tests on six compounds, our DFT code and VASP differed by 0.01 eV per atom on average in the coupling's effect on the formation energy.", "The hull is built from a list of measured and predicted phases of these elements, in the same method. Most of those were relaxed by a learned potential and then loosely by DFT, which in a few left the potential's cell as it was.", "In our tests the cohesive energies of 22 transition metals missed by 0.4 eV per atom on average, and a compound carries its elements' errors in proportion.", "A label such as Rb1 counts that element's sites, in the structure's order.", "The formation energy is relative to bcc Rb, fcc Au, O₂ molecules and solid Br₂.", "Our list of phases has no other structure of this formula, so none was compared.", "In our tests on compounds of Rh, Ir, Pd, Pt or Au with oxygen or a halogen, the gap in r²SCAN+rVV10 was typically 30 to 50% narrower than HSE06's, which may itself be too wide."], "values": {"formation_energy_eV_per_atom": -1.261, "energy_above_hull_meV_per_atom": 67, "cohesive_energy_eV_per_atom": 2.79, "band_gap_eV": 1.65, "gap_is_direct": false, "least_direct_gap_eV": 1.73, "density_g_per_cm3": 4.29, "volume_Å3_per_atom": 34.42, "magnetic_order": "none", "formation_energy_with_spin_orbit_eV_per_atom": -1.245, "band_gap_with_spin_orbit_eV": 1.63, "least_direct_gap_with_spin_orbit_eV": 1.7, "dimensions_of_bonding": 3, "is_polar": false, "nearest_neighbours_Å": {"Rb–O": 2.66, "Rb–Au": 3.25, "Rb–Br": 3.45}, "neighbours": {"Rb1": "2 Au at 3.25 Å and 4 Br at 3.53 Å", "Rb2": "1 O at 2.70 Å, 1 Au at 3.32 Å and 4 Br at 3.66 Å", "Rb3": "1 O at 2.66 Å, 2 Au at 3.26 Å and 2 Br at 3.56 Å [RbOBr₂, flat, with angles of 87 and 173°]", "Rb4": "2 O at 2.78 Å (101° apart), 3 Br (1 at 3.45 and 2 at 3.62 Å) and 1 Rb at 3.54 Å", "Au": "5 Rb (2 at 3.25, 2 at 3.26 and 1 at 3.32 Å)", "O": "6 Rb (1 at 2.66, 1 at 2.70 and 4 at 2.78 Å) [ORb₆ octahedron, angles 79 to 101°]", "Br": "8 Rb at 3.45 to 3.66 Å"}, "lowest_mixture_of_other_formulas": [{"formula": "Rb6OBr4", "space_group": "R-3c", "share_of_atoms": 0.407, "formation_energy_eV_per_atom": -1.77, "structure_is_from": "the Materials Project"}, {"formula": "Rb3OBr", "space_group": "Pnma", "share_of_atoms": 0.37, "formation_energy_eV_per_atom": -1.483, "structure_is_by_analogy": true}, {"formula": "RbAu", "space_group": "Cmcm", "share_of_atoms": 0.222, "formation_energy_eV_per_atom": -0.26, "structure_is_from": "Alexandria"}], "energy_above_that_mixture_meV_per_atom": 67}, "structure": {"cell": {"a": 4.286, "b": 22.273, "c": 12.979}, "sites": [["Rb", "4a", 0, 0, 0], ["Rb", "4c", 0, 0.1434, 0.25], ["Rb", "4c", 0, 0.3841, 0.25], ["Rb", "8f", 0, 0.2288, 0.6135], ["Au", "4c", 0, 0.9942, 0.25], ["O", "4c", 0, 0.2644, 0.25], ["Br", "8f", 0, 0.3747, 0.5236]], "relaxed_in": "r²SCAN+rVV10", "before_relaxation": {"source": "a calculated one from the Alexandria database", "space_group": "Cmcm", "cell": {"a": 4.494, "b": 22.603, "c": 13.541}, "sites": [["Rb", "4a", 0, 0, 0], ["Rb", "4c", 0, 0.1442, 0.25], ["Rb", "4c", 0, 0.3847, 0.25], ["Rb", "8f", 0, 0.2291, 0.6178], ["Au", "4c", 0, 0.9929, 0.25], ["O", "4c", 0, 0.265, 0.25], ["Br", "8f", 0, 0.3734, 0.5225]]}}, "notes_on_the_results": {"notes": ["The RbAu in the mixture lies 20 meV per atom below a measured form, which is in space group Pm-3m (COD 1517938).", "No moments survive from a start with parallel spins.", "The band gap is indirect, from the zone-boundary point k = (0.5, 0.5, 0) to the zone-boundary point k = (0, 1, 0). The least direct gap lies at the zone-boundary point k = (0, 1, 0). Here k is in the reciprocal axes of the conventional cell."], "on_the_method": {"known_error": "On compounds with a large volume per atom in our tests, it missed measured formation enthalpies by 0.06 eV per atom and volumes by 1.7% on average. Its competing phases and elements may have used any of our builds. Put on one zero, their energies agreed within 0.13 meV per atom in nine of ten, but about one magnetic run in fifty ended in another state."}}, "run_times": {"relaxation_and_ground_state": ["The learned potential PET-MAD, first guess at the structure, which DFT may not use (18 atoms): 11 s on 4 vCPUs (Intel Xeon).", "Our DFT code, r²SCAN+rVV10 single point, 2 runs (18 atoms): 16 s (10 k-points) and 35 s (20 k-points, spin-polarised) on 4 vCPUs (Intel Xeon).", "Our DFT code, r²SCAN+rVV10 single point (18 atoms, 81 k-points): 13 s on 16 vCPUs (Intel Xeon).", "Our DFT code, r²SCAN+rVV10 relaxation (18 atoms, 20 k-points, 6 steps): 52 s on 16 vCPUs (Intel Xeon).", "Our DFT code, r²SCAN+rVV10 single point with band energies, 2 runs (18 atoms, 20 k-points): 8 s (bands at 10 k-points) and 23 s (bands at 28 k-points) on 16 vCPUs (Intel Xeon).", "Our DFT code, r²SCAN+rVV10+SOC single point with band energies (18 atoms, 10 k-points, bands at 10 k-points): 24 s on 16 vCPUs (Intel Xeon).", "Together these used 36 vCPU-minutes."]}}